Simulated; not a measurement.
{"formula": "Mg2Au3", "space_group": "I4/mmm", "property": "Mössbauer parameters", "of": {"nucleus": "197Au"}, "method": {"name": "r²SCAN", "program": "dft", "known_error": "Those of linear gold(I) were 11 to 38% too small, and those of square-planar gold(III) up to 1.9 mm/s off, most of all where the measured one is near zero."}, "notes": ["Spin–orbit coupling is left out, which can move the gradients at and beside Au. In our tests it moved some heavy elements' by next to nothing, and Bi's in Bi₂Se₃ by over half.", "The line was fitted to shifts from −1.47 to +2.45 mm/s, so one outside that range may be further off."], "values": {"sites": {"Au1": {"isomer_shift_mm_per_s": null, "quadrupole_splitting_mm_per_s": -2.27, "Vzz_1e21_V_per_m2": -21.4, "asymmetry": 0, "Vzz_axis": "along c (towards a neighbouring Au)"}, "Au2": {"isomer_shift_mm_per_s": null, "quadrupole_splitting_mm_per_s": -1.45, "Vzz_1e21_V_per_m2": -13.6, "asymmetry": 0, "Vzz_axis": "along c (along its bonds to Au and Mg)"}}}, "structure": {"cell": {"a": 3.421, "c": 14.949}, "sites": [["Mg", "4e", 0, 0, 0.3949], ["Au", "2a", 0, 0, 0], ["Au", "4e", 0, 0, 0.1953]], "relaxed_in": "r²SCAN", "starting_structure": "a calculated one from the Alexandria database"}, "ground_state": {"method": "r²SCAN", "program": "dft", "energy_above_hull_meV_per_atom": 0, "magnetic_order": "none"}, "notes_on_the_results": {"notes": ["The parameters are for atoms at rest. Velocities are for the γ ray of 77.3 keV. The splitting has the sign of eQVzz, for the ground level's tabulated quadrupole moment Q of +547 mb (Stone, IAEA, INDC(NDS)-0833, 2021). A site's number counts its element's sites in the structure's order.", "At Au1 the isomer shift comes out as +3.94 mm/s.", "At Au2 the isomer shift comes out as +2.77 mm/s.", "By Löwdin's projections in the DFT code, Au1's d orbitals hold 9.82 electrons, and dxy + dx²−y² − (dxz + dyz)/2 − dz² is +0.03, with z along the axis of Vzz; Au2's d orbitals hold 9.82 electrons, and dxy + dx²−y² − (dxz + dyz)/2 − dz² is +0.01, with z along the axis of Vzz. These counts move charge from anions to cations, so they compare only between sites with like neighbours, and to about 0.03 electron. A positive imbalance makes Vzz more positive, but uneven p orbitals, which aren't counted, often outweigh it.", "The isomer shift is against a source in Pt, from the density at the nucleus by a straight line that is fitted to the measured shifts of 12 sites. It misses those by nearly a fifth of their range, so the shift isn't given as a value."]}, "run_times": {"this_property": ["r²SCAN single point with electric field gradients (5 atoms, 4,608 k-points): 49 s on 4 vCPUs (Intel Xeon).", "r²SCAN single point with electric field gradients on a coarser k-mesh as a check (5 atoms, 2,352 k-points): 15 s on 4 vCPUs (Intel Xeon).", "r²SCAN single point (5 atoms, 1,125 k-points): 12 s on 4 vCPUs (AMD EPYC).", "Together these used 5.1 vCPU-minutes."]}}